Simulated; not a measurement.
{"formula": "LiPbCrCl6", "space_group": "P-31c", "property": "band gap", "method": {"name": "HSE06, without phonons or spin–orbit coupling, but for the values that name the coupling", "program": "dft", "known_error": "In our tests on 44 magnetic insulators of 3d metals, HSE06 missed the measured gap, mostly an edge of absorption, by 0.7 eV on average, and was usually too wide."}, "notes": ["Whether the gap is direct is judged in the zone of the magnetic cell, which is twice as large as the crystal's primitive cell and folds its bands.", "Excitations within a partly filled d shell can absorb light far below this gap.", "That is with the moments along c, and is only an estimate, since a magnet's band edges may be other states in the two methods.", "The remaining notes are on the crystal's structure and ground state.", "r²SCAN+U can choose the wrong magnetic order, or give one to a crystal that really has none."], "values": {"band_gap_eV": 3.13, "gap_type": "indirect", "least_direct_gap_eV": 3.16, "band_gap_with_spin_orbit_eV": 3.05, "sizes_of_the_largest_moments_within_atomic_spheres_μB": {"Cr": 2.77}}, "structure": {"cell": {"a": 6.405, "c": 12.243}, "sites": [["Li", "2c", "1/3", "2/3", 0.25], ["Pb", "2b", 0, 0, 0], ["Cr", "2d", "2/3", "1/3", 0.25], ["Cl", "12i", 0.02, 0.377, 0.6388]], "relaxed_in": "r²SCAN+U (U = 1 eV on Cr)", "starting_structure": "a calculated one from the Alexandria database"}, "ground_state": {"method": "r²SCAN+U", "program": "dft", "energy_above_hull_meV_per_atom": 30, "band_gap_eV": 2.31, "band_gap_with_spin_orbit_eV": 2.23, "magnetic_order": "antiferromagnetic"}, "notes_on_the_results": {"notes": ["The gap with spin–orbit coupling is HSE06's, less the 0.08 eV that the coupling takes from the gap in r²SCAN+U on this structure."]}, "run_times": {"this_property": ["HSE06 single point with band energies (36 atoms, 8 k-points, bands at 7 k-points, spin-polarised): 65 s on 32 vCPUs (AMD EPYC)."]}}